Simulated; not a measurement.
{"formula": "MgCd(AsO4)F", "space_group": "C2/c", "property": "orbital make-up of the electronic states", "method": {"name": "r²SCAN, with Löwdin's projections of the states", "program": "our DFT code", "known_error": "In our tests on 61 crystals, our DFT code and VASP agreed within 0.05 eV on a centre and 1 point on a share nine times in ten, but another choice of orbitals often changes a share by 10 to 60% of itself, and typically moves a centre by 0.1 eV, or by 0.3 for an early metal's d and 0.7 for a metal's p."}, "notes": ["Our DFT code projects the states on free atoms' orbitals, made orthogonal by Löwdin's method, and our own script averages over energy, so counts and shares are approximate.", "A shell's centre is the mean energy of the middle 80% of its filled states, over all its element's atoms, and its marks are the means around their 10% and 90% points. Its count includes its share of the bonds, so a formally empty shell has one too.", "What a shell has below the lowest energy that is counted, as in the 2s bands of N, O and F, is left out, so its count can be short.", "In our tests against measurement (in arXiv:1505.05245 and arXiv:2007.11150), r²SCAN put the d states of Zn and Cd 1.6 to 3.2 eV too high.", "Energies are from the valence-band top, and states are counted down to −12 eV, or −17 for Cd 4d and As 4s. A shell may have gaps between its marks, so its centre is a mean and needn't be a level. Weight in a distant band can pull a mark far out, and the centre too.", "The shares of the highest filled and the lowest empty state are means over any states that are degenerate with them. Those within 0.3 eV can differ, since a flatter band nearby can outweigh that state.", "The remaining notes are on the crystal's structure and ground state.", "The gap in r²SCAN is typically 20 to 30% too narrow, by our tests."], "caution": "Some of these results are doubtful; see the notes after them.", "structure": {"cell": {"a": 6.608, "b": 8.859, "c": 7.118, "beta": 113.64}, "sites": [["Mg", "4a", 0, 0, 0], ["Cd", "4e", 0, 0.3354, 0.25], ["As", "4e", 0, 0.6786, 0.25], ["O", "8f", 0.1197, 0.2133, 0.6261], ["O", "8f", 0.1777, 0.4399, 0.9243], ["F", "4e", 0, 0.0834, 0.25]], "relaxed_in": "r²SCAN", "starting_structure": "a calculated one from the Open Quantum Materials Database"}, "values": {"filled_shells": {"Cd 4d": {"electrons_per_atom": 10.0, "centre_eV": -5.98, "lower_mark_eV": -6.3, "upper_mark_eV": -4.4}, "As 4s": {"electrons_per_atom": 0.5, "centre_eV": -8.0, "lower_mark_eV": -8.3, "upper_mark_eV": -6.7}, "As 4p": {"electrons_per_atom": 1.2, "centre_eV": -4.17, "lower_mark_eV": -5.7, "upper_mark_eV": -2.5}, "O 2p": {"electrons_per_atom": 5.1, "centre_eV": -2.01, "lower_mark_eV": -5.5, "upper_mark_eV": -0.3}, "F 2p": {"electrons_per_atom": 5.8, "centre_eV": -3.1, "lower_mark_eV": -4.8, "upper_mark_eV": -1.5}}, "shares_within_0.3_eV_of_the_valence_band_top_percent": {"O 2p": 94, "Cd 4d": 3, "F 2p": 1, "the rest": 1}, "shares_within_0.3_eV_of_the_conduction_band_bottom_percent": {"As 4s": 9, "O 2p": 8, "F 2p": 2, "As 4p": 1, "the rest": 80}, "shares_of_the_highest_filled_state_percent": {"O 2p": 95, "Cd 4d": 3, "F 2p": 1, "the rest": 1}, "shares_of_the_lowest_empty_state_percent": {"As 4s": 9, "O 2p": 5, "F 2p": 1, "As 4p": 1, "the rest": 83}}, "ground_state": {"method": "r²SCAN", "program": "our DFT code", "energy_above_hull_meV_per_atom": 0, "magnetic_order": "none"}, "notes_on_the_results": {"notes": ["The rest of the states lies in shells that aren't named, such as most elements' outer s, or in no orbital, as between the atoms. At the conduction-band bottom it is so large that the named shells are a poor description. Most metals' empty p shells aren't projected on, so their neighbours' counts and shares take in part of that weight."]}, "run_times": {"this_property": ["Our DFT code, r²SCAN single point with density of states (16 atoms, 100 k-points, 1,089-point k-mesh for the density of states): 48 s on 16 vCPUs (Intel Xeon)."]}}